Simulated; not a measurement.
{"formula": "BaSn2Sb2", "space_group": "R-3m", "property": "band gap", "method": {"name": "HSE06, without phonons or spin–orbit coupling, but for the values that name the coupling", "program": "dft"}, "notes": ["The change that spin–orbit coupling makes to the gap is from HSE06 made self-consistent with it.", "In our tests on 16 gaps under 4 eV, HSE06 with the coupling was 0.2 eV narrower than measured on average, and it can be 1 eV narrower in an ionic crystal."], "caution": "Some of these results are doubtful; see the notes after them.", "structure": {"cell": {"a": 4.543, "c": 28.49}, "sites": [["Ba", "3a", 0, 0, 0], ["Sn", "6c", 0, 0, 0.204], ["Sb", "6c", 0, 0, 0.4131]], "relaxed_in": "r²SCAN+rVV10", "starting_structure": "a calculated one from the Alexandria database"}, "values": {"band_gap_eV": 0.09, "gap_type": "direct", "valence_top_at": "Γ", "conduction_bottom_at": "Γ", "least_direct_gap_eV": 0.09, "band_gap_with_spin_orbit_eV": 0.0}, "ground_state": {"method": "r²SCAN+rVV10", "program": "dft", "energy_above_hull_meV_per_atom": 2, "band_gap_eV": 0.0, "band_gap_with_spin_orbit_eV": 0.0, "magnetic_order": "none"}, "notes_on_the_results": {"notes": ["With the coupling, any gap is under 0.05 eV.", "The remaining notes are on the crystal's structure and ground state.", "The ground state's bands, in r²SCAN+rVV10, touch or overlap only slightly, and that functional can close a real gap."], "on_the_method": {"known_error": "In our tests on 27 semiconductors to which it gave under 1 eV, HSE06 missed the measured gap by 0.2 eV on average."}}, "run_times": {"this_property": ["HSE06 single point with band energies, 3 runs (5 atoms, 100 k-points): from 52 s to 54 s (both of those: bands at 3 k-points) on 16 vCPUs (AMD EPYC), summing to 2.7 min.", "HSE06+SOC single point with band energies (5 atoms, 100 k-points, bands at 1 k-point): 3.1 min on 16 vCPUs (AMD EPYC).", "Together these used 93 vCPU-minutes."]}}